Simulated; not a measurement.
{"formula": "NiTaO4", "space_group": "I4_1md", "property": "electric field gradients and quadrupole couplings", "method": {"name": "r²SCAN+U (U = 2.4 eV on Ni)", "program": "our DFT code", "known_error": "In our tests on 74 crystals, none a known magnet or with a U, 83 quadrupole couplings lay typically 10% from the measured ones, but small ones can be far off, and in four salts with nearly degenerate d orbitals Fe's Mössbauer splittings were mostly 1.6 to 3 times too large."}, "notes": ["The gradients are for atoms at rest. Vzz is the tensor's principal value of largest size. A coupling is the size of eQVzz/h, for the isotope's tabulated quadrupole moment Q (Stone, IAEA, INDC(NDS)-0833, 2021). A site's number counts its element's sites in the structure's order.", "Spin–orbit coupling is left out, which can move the gradients at and beside Ta. In our tests it moved some heavy elements' by next to nothing, and Bi's in Bi₂Se₃ by over half.", "The gradient at Ni is less sure than the known error says. In our repeats of gradients over 0.3 × 10²¹ V/m² that passed our other checks, our DFT code's and VASP's sizes differed by over a quarter at 17 of 48 sites of Ni and 12 of 44 of Ir, against 4% of all others.", "The gradients are those of the magnetic state, whose order, uneven filling of the orbitals or slight distortion can give a site a gradient or an asymmetry that the structure's symmetry forbids. Where it makes a site's atoms differ, the largest is given. An NQR line leaves out the hyperfine field of that order, which would split it.", "The remaining notes are on the crystal's structure and ground state.", "In our tests on oxides, the gap in r²SCAN with a U missed measured ones by 0.5 eV on average, and was about as often too wide as too narrow.", "r²SCAN+U can choose the wrong magnetic order, or give one to a crystal that really has none."], "caution": "The crystal's structure or ground state is in some doubt; see the notes after the results.", "structure": {"cell": {"a": 6.614, "c": 5.885}, "sites": [["Ni", "4a", 0, 0, 0], ["Ta", "4a", 0, 0, 0.4958], ["O", "8b", 0, 0.1905, 0.2457], ["O", "8b", 0, 0.1975, 0.7545]], "relaxed_in": "r²SCAN+U (U = 2.4 eV on Ni)", "starting_structure": "a calculated one from the Alexandria database"}, "values": {"sites": {"Ni": {"Vzz_1e21_V_per_m2": -3.28, "asymmetry": 0.34, "isotope": "61Ni", "quadrupole_coupling_size_MHz": 12.9, "highest_NQR_line_MHz": 6.56}, "Ta": {"Vzz_1e21_V_per_m2": -22.3, "asymmetry": 0.26, "isotope": "181Ta", "quadrupole_coupling_size_MHz": 1709, "highest_NQR_line_MHz": 364}, "O1": {"Vzz_1e21_V_per_m2": 12.3, "asymmetry": 0.28, "Vzz_axis": "towards a neighbouring Ni", "isotope": "17O", "quadrupole_coupling_size_MHz": 7.62, "highest_NQR_line_MHz": 2.25}, "O2": {"Vzz_1e21_V_per_m2": 6.79, "asymmetry": 0.62, "Vzz_axis": "towards a neighbouring Ni", "isotope": "17O", "quadrupole_coupling_size_MHz": 4.2, "highest_NQR_line_MHz": 1.18}}}, "ground_state": {"method": "r²SCAN+U", "program": "our DFT code", "energy_above_hull_meV_per_atom": 90, "magnetic_order": "ferromagnetic"}, "notes_on_the_results": {"notes": ["By Löwdin's projections, O1's p orbital along the axis of Vzz holds 1.47 electrons, and the two across it 1.74 each on average; O2's p orbital along the axis of Vzz holds 1.58 electrons, and the two across it 1.71 each on average. These counts move charge from anions to cations, so they compare only between sites with like neighbours, and to about 0.03 electron. In our tests such counts followed large changes of a gradient, but not always those of about 10%.", "The remaining notes are on the crystal's structure and ground state.", "The electrons with a U may settle in several states, and this is the lowest that a search found in this cell."]}, "run_times": {"this_property": ["Our DFT code, r²SCAN+U single point with electric field gradients (12 atoms, 384 k-points, spin-polarised): 57 s on 4 vCPUs (AMD EPYC).", "Our DFT code, r²SCAN+U single point (12 atoms, 384 k-points, spin-polarised): 74 s on 4 vCPUs (AMD EPYC).", "Together these used 8.7 vCPU-minutes."]}}